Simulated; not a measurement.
{"formula": "Pr2(C2O4)3·6H2O", "space_group": "P-1", "property": "band gap under pressure", "method": {"name": "r²SCAN+rVV10, from cells of slightly less and more volume with the shape and atoms relaxed, at 0 K", "program": "our DFT code", "known_error": "In our tests of r²SCAN on nine mostly stiff crystals without moments, the gap's dE/d ln V was on average 1.0 eV from the measured one and its dE/dP 7 meV per GPa, though a soft crystal's error per GPa can be many times that; none of those tests used our PAW files with 4f in the core."}, "notes": ["With 4f held in the core, the band edges are those of the other electrons, and the real crystal may have a 4f level between them.", "The remaining notes are on the crystal's structure and ground state.", "Pr is calculated as trivalent, with its 4f electrons held in the core, so their moment and levels are left out. Its PAW file is pslibrary's, regenerated with an added f projector that was set by agreement with VASP.", "Pr's filled 4f level can really lie above the anions' bands, and narrow the gap greatly.", "The gap in r²SCAN+rVV10 is usually too narrow, unless a real 4f level lies inside it."], "caution": "Some of these results are doubtful; see the notes after them.", "values": {"gap_slope_with_pressure_meV_per_GPa": null, "gap_slope_with_log_volume_eV": null, "least_direct_gap_slope_with_log_volume_eV": 0.35, "hydrostatic_bulk_modulus_GPa": 26.9}, "structure": {"cell": {"a": 5.966, "b": 7.54, "c": 8.871, "alpha": 97.94, "beta": 100.02, "gamma": 95.5}, "sites": [["Pr", "2i", 0.006, 0.3135, 0.292], ["H", "2i", 0.04, 0.3585, 0.879], ["H", "2i", 0.21, 0.6874, 0.2166], ["H", "2i", 0.3591, 0.7382, 1.0138], ["H", "2i", 0.3835, 0.9581, 0.2883], ["H", "2i", 0.417, 0.0923, 0.7975], ["H", "2i", 0.4644, 0.6432, 0.8774], ["C", "2i", 0.084, 0.0637, 0.9687], ["C", "2i", 0.121, 0.9801, 0.4861], ["C", "2i", 0.4456, 0.525, 0.5715], ["O", "2i", 0.0642, 0.6128, 0.209], ["O", "2i", 0.1337, 0.2227, 0.0397], ["O", "2i", 0.1554, -0.0003, 0.8508], ["O", "2i", 0.2028, 0.8526, 0.5433], ["O", "2i", 0.2167, 0.0802, 0.4073], ["O", "2i", 0.2312, 0.4873, 0.5541], ["O", "2i", 0.3231, 0.6528, 0.9173], ["O", "2i", 0.4229, 0.4011, 0.3065], ["O", "2i", 0.4228, 0.8714, 0.2067]], "relaxed_in": "r²SCAN+rVV10", "starting_structure": "a measured one from the Crystallography Open Database"}, "ground_state": {"method": "r²SCAN+rVV10", "program": "our DFT code", "energy_above_hull_meV_per_atom": 32, "band_gap_eV": 3.59, "magnetic_order_without_4f_moments": "none"}, "notes_on_the_results": {"notes": ["With 2% less and more volume (steps of 0.02 in ln V), and the shape and atoms relaxed, the pressure changes by +0.56 and −0.51 GPa, which is a bulk modulus of 26.9 GPa. Each 1% of volume changes a by 0.57%, b by 0.39% and c by 0.06%, and the angles too.", "The r²SCAN+rVV10 gap changes by +27 meV when squeezed and by −15 meV when stretched. Those make no single slope. The squeezed side alone gives a dE/d ln V of −1.35 eV and the stretched side −0.76, and neither counts as a result.", "The least direct gap changes by −4 meV when squeezed and by +10 meV when stretched, so its dE/d ln V is 0.35 eV and its dE/dP is −13.0 meV per GPa. The two sides differ, so that slope is rough.", "A slope of under 1 eV in the volume is within the method's error, so even its sign is unsure."]}, "run_times": {"this_property": ["Our DFT code, r²SCAN+rVV10 relaxation in a fixed cell, 11 runs (38 atoms, 112 k-points): from 18 s (1 step) to 59 s (7 steps) on 16 vCPUs (AMD EPYC), summing to 8.4 min.", "Our DFT code, r²SCAN+rVV10 single point with band energies, 3 runs (38 atoms, bands at 77 k-points): from 13 s (30 k-points) to 17 s (24 k-points) on 16 vCPUs (Intel Xeon), summing to 47 s.", "Together these used 2.4 vCPU-hours."]}}